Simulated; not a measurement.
{"material": "ZrGa₂ on AlGaN₂(000-1)", "family": "contacts to nitride semiconductors", "design": {"semiconductor": "AlGaN2", "face": "(000-1)", "contact": "ZrGa2"}, "name": "ZrGa₂ on AlGaN₂(000-1)", "semiconductor": "AlGaN2", "semiconductor_face": "(000-1)", "contact": "ZrGa2", "contact_structure": "relaxed from COD 1522709", "contact_space_group": "Cmmm", "spin": "none, so any magnetic order is left out", "terminating_element": null, "segregated_element": null, "method": "Periodic cells of alternating semiconductor and contact, each with two interfaces and its own orientation of the contact, which takes the strain. The learned potential PET-MAD chose each cell's endings and arrangement. Our DFT code then relaxed all but the semiconductor's middle in r²SCAN (PAW, 480 eV). A barrier joins r²SCAN's Fermi level to the bulk's HSE06 band edges through the electrostatic potential in that middle, with spin–orbit coupling in the valence edge. It is the named face's, and the interface energy is the mean of that face's and the opposite one's. The interface energy is against the bulk semiconductor and the strained contact, whose strain energy is the learned potential's, at the chemical potentials given, which are in the middle of any range that is left free, and against the pure element for any added atoms. That with no reservoir has each cell at the potentials that favour it least, of those that the two crystals allow with the difference between the two mixed elements held as given. A relaxation has settled once its forces are under 0.12 eV/Å and the next step promises under 0.03 eV, or once they are under 0.35 eV/Å and two steps have gained under 0.03 eV.", "check_against_measurements": {"summary": "This method failed its comparison with measurements on such contacts. Against published electron barriers of 13 contacts on GaN and AlN, it was 1.16 eV off (root mean square), though studies of n-type and p-type layers differ by more than that among themselves. Within one study, the difference between two contacts was 1.00 eV off, which is worse than the 0.42 eV of predicting none. AlGaN₂, BN, most compounds and interface energies are unchecked. That comparison came before the search was made to favour stoichiometric faces, and a rerun of most of its cases was still worse than predicting none. The calculated gaps of GaN and AlN are 3.15 and 5.61 eV, against a measured 3.43 (Liu et al., MRS Proceedings) and 6.02 (Physical Review B 82, 075208, 2010). So these values are this method's, and aren't known to be a real contact's.", "properties": {}}, "notes": ["across this face the ordered alloy is a stack of pure planes, and each face is tried with only three of its four endings, so which parent compound's layer the contact meets, and a surplus of up to a plane, needn't be a preference", "on this polar face the barrier is rough, as the potential's slope in the semiconductor's middle is followed in a straight line to the face", "every interface is clean and at 0 K; the search lets the outer 3 to 4 Å of each crystal mix, which for a reactive metal can take up most or all of the contact, as that may be only 11 Å thick", "the search is short and can miss the lowest arrangement, and the barriers have no image lowering or band bending", "the k-mesh is shifted to leave out the zone's centre, so states at a band's very edge aren't sampled; a negative barrier means that the Fermi level lies in the band, and its size is rough", "VASP supplied the band edges' small steps from the k-mesh to the true extrema, and the spin–orbit shift", "the two mixed elements' chemical potentials differ as the energies of formation of AlN and GaN do, or as nearly as the contact allows", "in choosing the cells, any more or less N than a stoichiometric face has was priced at whichever end of the semiconductor's range of chemical potentials favours it least", "AlGaN₂ is an ordered crystal, which stands for the alloy with equal parts", "the search could add or remove outer atoms, so the element that meets the contact needn't be the one that usually ends this face"], "caution": "Some of these results are doubtful; see the notes after them.", "electron_barrier_eV": 1.69, "hole_barrier_eV": 2.5, "hse06_band_gap_eV": 4.18, "interface_energy_J_per_m2": 1.07, "interface_energy_with_no_reservoir_J_per_m2": 1.97, "values_are": "means over the cells", "cells_without_a_result": 0, "barrier_standard_error_eV": 0.19, "barrier_standard_error_is": "from the 0.27 eV by which such a contact's cells usually scatter", "chemical_potentials_against_the_elements_eV": {"Al": -2.42, "Ga": -0.46, "N": -0.83, "Zr": -0.93}, "cells": [{"contact_face": "(110)", "contact_strains_percent": [6.7, 0.8], "area_angstrom2": 60.0, "formula": "Al27Ga55N60Zr18", "electron_barrier_eV": 1.58, "hole_barrier_eV": 2.61, "interface_energy_J_per_m2": 1.12, "rough_electron_barrier_at_the_opposite_face_eV": 1.53, "k_mesh": [4, 4, 1], "largest_force_eV_per_angstrom": 0.11, "relaxation_settled": true, "thickest_mixed_layer_angstrom": 0.0, "contact_atoms": 45, "contact_atoms_over_3.6_angstrom_from_the_semiconductors": 26, "structure_from_the_learned_potential": {"lattice_angstrom": [[6.291, 5.448, 0.0], [-7.864, 2.724, 0.0], [4.493, -1.013, 35.286]], "species": ["Ga", "Ga", "Ga", "Ga", "Zr", "Zr", "Ga", "Zr", "Ga", "Zr", "N", "N", "N", "Ga", "N", "Zr", "Ga", "Ga", "N", "Ga", "N", "N", "N", "N", "N", "Ga", "N", "Ga", "Ga", "Ga", "Al", "Al", "Al", "Al", "Al", "Al", "Al", "N", "N", "N", "N", "N", "N", "N", "Ga", "Ga", "Ga", "Ga", "Ga", "Ga", "Ga", "N", "N", "N", "N", "N", "N", "N", "Al", "Al", "Al", "Al", "Al", "Al", "Al", "N", "N", "N", "N", "N", "N", "N", "Ga", "Ga", "Ga", "Ga", "Ga", "Ga", "Ga", "N", "N", "N", "N", "N", "N", "N", "Al", "Al", "Al", "Al", "Al", "Al", "Al", "N", "N", "N", "N", "N", "N", "N", "Ga", "Ga", "Ga", "Ga", "Ga", "Ga", "Ga", "N", "N", "N", "N", "N", "N", "N", "Al", "Al", "Al", "Al", "Al", "Al", "N", "N", "N", "N", "N", "N", "N", "Zr", "Zr", "Zr", "Zr", "Zr", "Ga", "Ga", "Ga", "Ga", "Ga", "Ga", "Ga", "Ga", "Zr", "Zr", "Ga", "Ga", "Zr", "Zr", "Ga", "Ga", "Ga", "Ga", "Ga", "Ga", "Zr", "Zr", "Ga", "Ga", "Zr", "Zr", "Ga", "Ga"], "cartesian_positions_angstrom": [[-7.018, 3.46, -13.441], [-3.139, 2.136, -13.394], [4.393, 4.324, -12.838], [0.518, 5.586, -12.72], [-2.248, 4.498, -12.087], [1.863, 2.742, -11.812], [-0.744, 2.726, -10.475], [-1.347, 8.09, -10.871], [-4.243, 3.388, -10.352], [3.153, 6.201, -11.041], [-1.741, 6.168, -9.939], [-6.131, 3.856, -10.069], [4.934, 6.376, -9.911], [-3.726, 6.135, -10.313], [1.676, 6.578, -9.742], [0.131, 5.244, -10.074], [-1.56, 0.901, -7.944], [-6.259, 3.679, -8.045], [3.177, 5.446, -7.26], [1.633, 6.423, -7.802], [-1.626, 2.698, -7.255], [0.004, 5.43, -7.375], [0.037, 0.01, -7.342], [1.584, 2.722, -7.285], [-3.162, 5.443, -7.243], [3.137, 3.651, -7.971], [-4.752, 2.774, -7.234], [-3.17, 3.642, -7.957], [-1.63, 6.348, -7.883], [-0.035, 3.519, -7.951], [-4.729, 2.744, -5.348], [-3.15, 5.443, -5.351], [-1.585, 2.716, -5.359], [0.002, 5.437, -5.407], [0.019, 0.007, -5.398], [1.577, 2.722, -5.379], [3.162, 5.44, -5.359], [-6.298, 3.64, -4.806], [3.144, 3.628, -4.808], [-3.148, 3.63, -4.8], [-1.562, 6.357, -4.844], [-1.559, 0.898, -4.818], [-0.003, 3.631, -4.836], [1.57, 6.352, -4.841], [-6.291, 3.632, -2.846], [3.145, 3.632, -2.846], [-3.145, 3.632, -2.846], [-1.573, 6.356, -2.846], [-1.573, 0.908, -2.846], [0.0, 3.632, -2.846], [1.573, 6.356, -2.846], [-4.718, 2.724, -2.178], [-3.145, 5.448, -2.178], [-1.573, 2.724, -2.178], [0.0, 5.448, -2.178], [0.0, 0.0, -2.178], [1.573, 2.724, -2.178], [3.145, 5.448, -2.178], [-4.718, 2.724, -0.286], [-3.145, 5.448, -0.286], [-1.573, 2.724, -0.286], [0.0, 5.448, -0.286], [0.0, 0.0, -0.286], [1.573, 2.724, -0.286], [3.145, 5.448, -0.286], [-6.291, 3.632, 0.286], [3.145, 3.632, 0.286], [-3.145, 3.632, 0.286], [-1.573, 6.356, 0.286], [-1.573, 0.908, 0.286], [0.0, 3.632, 0.286], [1.573, 6.356, 0.286], [-6.291, 3.632, 2.252], [3.145, 3.632, 2.252], [-3.145, 3.632, 2.252], [-1.573, 6.356, 2.252], [-1.573, 0.908, 2.252], [0.0, 3.632, 2.252], [1.573, 6.356, 2.252], [-4.718, 2.724, 2.919], [-3.145, 5.448, 2.919], [-1.573, 2.724, 2.919], [0.0, 5.448, 2.919], [0.0, 0.0, 2.919], [1.573, 2.724, 2.919], [3.145, 5.448, 2.919], [-4.724, 2.731, 4.801], [-3.147, 5.45, 4.798], [-1.562, 2.726, 4.798], [0.0, 5.444, 4.795], [0.006, 0.003, 4.799], [1.574, 2.724, 4.807], [3.142, 5.442, 4.805], [-6.297, 3.64, 5.423], [3.144, 3.62, 5.414], [-3.14, 3.63, 5.375], [-1.571, 6.355, 5.389], [-1.57, 0.907, 5.374], [0.009, 3.636, 5.424], [1.562, 6.36, 5.377], [-3.123, 3.625, 7.301], [-1.575, 0.906, 7.301], [1.547, 6.376, 7.307], [-1.567, 6.353, 7.32], [3.136, 3.599, 7.372], [0.027, 3.642, 7.382], [-6.308, 3.661, 7.385], [3.119, 5.453, 7.932], [-4.705, 2.748, 7.989], [-1.558, 2.714, 8.004], [6.264, 5.432, 8.028], [-3.113, 5.424, 8.02], [-0.004, 5.474, 8.068], [1.568, 2.732, 8.173], [3.116, 5.471, 9.76], [-4.673, 2.753, 9.836], [-1.568, 2.718, 9.862], [6.172, 5.44, 9.883], [-3.058, 5.351, 9.875], [0.01, 5.515, 9.945], [-1.674, 0.895, 10.472], [3.392, 3.734, 10.44], [1.607, 6.433, 10.508], [-6.331, 3.401, 10.524], [-3.09, 3.572, 10.569], [-0.221, 3.784, 10.656], [-1.583, 6.366, 10.707], [1.57, 2.752, 10.432], [-3.084, 1.64, 12.174], [-0.043, 7.542, 12.244], [4.43, 4.272, 12.26], [-1.49, 4.472, 12.521], [1.246, 5.155, 13.162], [-0.598, 1.302, 13.621], [2.166, 2.68, 13.523], [-4.357, 3.184, 13.908], [-1.326, 6.826, 14.462], [3.371, 5.568, 14.52], [-3.437, 5.402, 14.931], [0.137, 3.645, 14.982], [-6.414, 3.764, 15.766], [-2.368, 2.577, 15.78], [1.275, 6.75, 16.047], [5.163, 5.386, 16.46], [-1.233, 5.565, 16.897], [2.471, 4.277, 16.821], [-0.104, 2.764, 17.518], [-4.012, 4.345, 17.332], [-6.738, 2.516, 18.178], [-2.99, 1.218, 18.152], [-3.264, 6.422, 18.795], [0.657, 4.977, 18.913], [1.956, 2.212, 19.43], [-2.115, 3.62, 19.404], [-4.66, 2.418, 20.115], [-0.712, 1.133, 20.003], [-0.984, 6.755, 20.582], [3.022, 5.338, 20.566], [0.214, 3.821, 21.227], [-3.62, 5.244, 21.239]]}, "structure_relaxed_in_r2scan": {"lattice_angstrom": [[6.291, 5.448, 0.0], [-7.864, 2.724, 0.0], [4.543, -1.069, 35.352]], "species": ["Ga", "Ga", "Ga", "Ga", "Zr", "Zr", "Ga", "Zr", "Ga", "Zr", "N", "N", "N", "Ga", "N", "Zr", "Ga", "Ga", "N", "Ga", "N", "N", "N", "N", "N", "Ga", "N", "Ga", "Ga", "Ga", "Al", "Al", "Al", "Al", "Al", "Al", "Al", "N", "N", "N", "N", "N", "N", "N", "Ga", "Ga", "Ga", "Ga", "Ga", "Ga", "Ga", "N", "N", "N", "N", "N", "N", "N", "Al", "Al", "Al", "Al", "Al", "Al", "Al", "N", "N", "N", "N", "N", "N", "N", "Ga", "Ga", "Ga", "Ga", "Ga", "Ga", "Ga", "N", "N", "N", "N", "N", "N", "N", "Al", "Al", "Al", "Al", "Al", "Al", "Al", "N", "N", "N", "N", "N", "N", "N", "Ga", "Ga", "Ga", "Ga", "Ga", "Ga", "Ga", "N", "N", "N", "N", "N", "N", "N", "Al", "Al", "Al", "Al", "Al", "Al", "N", "N", "N", "N", "N", "N", "N", "Zr", "Zr", "Zr", "Zr", "Zr", "Ga", "Ga", "Ga", "Ga", "Ga", "Ga", "Ga", "Ga", "Zr", "Zr", "Ga", "Ga", "Zr", "Zr", "Ga", "Ga", "Ga", "Ga", "Ga", "Ga", "Zr", "Zr", "Ga", "Ga", "Zr", "Zr", "Ga", "Ga"], "cartesian_positions_angstrom": [[-7.029, 3.507, -13.456], [-3.03, 2.135, -13.449], [4.414, 4.388, -12.825], [0.527, 5.584, -12.731], [-2.283, 4.52, -12.116], [1.942, 2.719, -11.778], [-0.739, 2.741, -10.561], [-1.307, 8.096, -10.864], [-4.199, 3.492, -10.326], [3.163, 6.288, -11.056], [-1.728, 6.202, -9.908], [-6.113, 3.843, -10.035], [4.96, 6.386, -9.934], [-3.709, 6.228, -10.331], [1.642, 6.565, -9.766], [0.127, 5.227, -10.086], [-1.562, 0.907, -7.967], [-6.259, 3.677, -8.04], [3.176, 5.446, -7.268], [1.634, 6.429, -7.837], [-1.637, 2.699, -7.261], [0.01, 5.433, -7.358], [0.03, 0.015, -7.327], [1.584, 2.734, -7.292], [-3.152, 5.441, -7.223], [3.156, 3.639, -7.989], [-4.763, 2.764, -7.212], [-3.193, 3.646, -7.994], [-1.626, 6.347, -7.899], [-0.048, 3.515, -7.985], [-4.73, 2.741, -5.352], [-3.15, 5.443, -5.356], [-1.591, 2.718, -5.378], [0.002, 5.438, -5.415], [0.016, 0.008, -5.406], [1.574, 2.729, -5.394], [3.16, 5.442, -5.375], [-6.3, 3.646, -4.797], [3.142, 3.632, -4.798], [-3.149, 3.63, -4.785], [-1.562, 6.359, -4.824], [-1.562, 0.9, -4.808], [-0.008, 3.632, -4.823], [1.572, 6.35, -4.819], [-6.291, 3.632, -2.846], [3.145, 3.632, -2.846], [-3.145, 3.632, -2.846], [-1.573, 6.356, -2.846], [-1.573, 0.908, -2.846], [0.0, 3.632, -2.846], [1.573, 6.356, -2.846], [-4.718, 2.724, -2.178], [-3.145, 5.448, -2.178], [-1.573, 2.724, -2.178], [0.0, 5.448, -2.178], [0.0, 0.0, -2.178], [1.573, 2.724, -2.178], [3.145, 5.448, -2.178], [-4.718, 2.724, -0.286], [-3.145, 5.448, -0.286], [-1.573, 2.724, -0.286], [0.0, 5.448, -0.286], [0.0, 0.0, -0.286], [1.573, 2.724, -0.286], [3.145, 5.448, -0.286], [-6.291, 3.632, 0.286], [3.145, 3.632, 0.286], [-3.145, 3.632, 0.286], [-1.573, 6.356, 0.286], [-1.573, 0.908, 0.286], [0.0, 3.632, 0.286], [1.573, 6.356, 0.286], [-6.291, 3.632, 2.252], [3.145, 3.632, 2.252], [-3.145, 3.632, 2.252], [-1.573, 6.356, 2.252], [-1.573, 0.908, 2.252], [0.0, 3.632, 2.252], [1.573, 6.356, 2.252], [-4.718, 2.724, 2.919], [-3.145, 5.448, 2.919], [-1.573, 2.724, 2.919], [0.0, 5.448, 2.919], [0.0, 0.0, 2.919], [1.573, 2.724, 2.919], [3.145, 5.448, 2.919], [-4.725, 2.732, 4.814], [-3.148, 5.45, 4.808], [-1.562, 2.726, 4.811], [-0.001, 5.446, 4.807], [0.003, 0.003, 4.811], [1.572, 2.723, 4.819], [3.139, 5.441, 4.817], [-6.298, 3.636, 5.404], [3.147, 3.621, 5.399], [-3.138, 3.633, 5.368], [-1.573, 6.355, 5.384], [-1.575, 0.905, 5.371], [0.007, 3.641, 5.402], [1.562, 6.362, 5.376], [-3.125, 3.635, 7.308], [-1.58, 0.899, 7.315], [1.549, 6.372, 7.322], [-1.571, 6.351, 7.33], [3.117, 3.584, 7.387], [0.048, 3.634, 7.392], [-6.311, 3.681, 7.397], [3.121, 5.439, 7.931], [-4.706, 2.749, 7.962], [-1.558, 2.718, 7.965], [6.266, 5.43, 8.007], [-3.118, 5.43, 8.022], [-0.007, 5.475, 8.048], [1.567, 2.73, 8.128], [3.104, 5.443, 9.778], [-4.674, 2.762, 9.823], [-1.564, 2.713, 9.83], [6.188, 5.442, 9.874], [-3.074, 5.357, 9.896], [0.015, 5.52, 9.937], [-1.668, 0.893, 10.427], [3.363, 3.707, 10.493], [1.608, 6.439, 10.468], [-6.324, 3.422, 10.487], [-3.085, 3.569, 10.535], [-0.228, 3.786, 10.607], [-1.579, 6.376, 10.683], [1.545, 2.746, 10.814], [-3.054, 1.65, 12.146], [-0.036, 7.599, 12.24], [4.432, 4.282, 12.278], [-1.432, 4.48, 12.492], [1.296, 5.142, 13.159], [-0.519, 1.384, 13.562], [2.25, 2.632, 13.615], [-4.374, 3.001, 14.015], [-1.25, 6.856, 14.48], [3.337, 5.685, 14.538], [-3.366, 5.306, 14.904], [0.213, 3.646, 15.021], [-6.415, 3.718, 15.814], [-2.266, 2.55, 15.804], [1.333, 6.744, 16.237], [5.196, 5.355, 16.459], [-1.247, 5.529, 16.907], [2.577, 4.243, 16.796], [-0.029, 2.801, 17.549], [-3.998, 4.267, 17.406], [-6.721, 2.512, 18.217], [-2.868, 1.203, 18.191], [-3.208, 6.424, 18.84], [0.768, 5.066, 18.906], [1.995, 2.246, 19.463], [-2.006, 3.631, 19.454], [-4.576, 2.448, 20.083], [-0.644, 1.117, 20.075], [-0.891, 6.764, 20.629], [3.082, 5.36, 20.602], [0.292, 3.85, 21.24], [-3.566, 5.224, 21.231]]}}, {"contact_face": "(110)", "contact_strains_percent": [6.7, 0.8], "area_angstrom2": 60.0, "formula": "Al34Ga54N69Zr17", "electron_barrier_eV": 1.8, "hole_barrier_eV": 2.39, "interface_energy_J_per_m2": 1.03, "rough_electron_barrier_at_the_opposite_face_eV": 1.14, "k_mesh": [4, 4, 1], "largest_force_eV_per_angstrom": 0.314, "relaxation_settled": false, "thickest_mixed_layer_angstrom": 0.0, "contact_atoms": 43, "contact_atoms_over_3.6_angstrom_from_the_semiconductors": 24, "structure_from_the_learned_potential": {"lattice_angstrom": [[6.291, 5.448, 0.0], [-7.864, 2.724, 0.0], [2.404, 0.773, 37.365]], "species": ["Ga", "Ga", "Ga", "Ga", "Ga", "Ga", "Zr", "Zr", "Ga", "Zr", "Ga", "Zr", "N", "N", "N", "Zr", "N", "N", "N", "Al", "Al", "Al", "Al", "Al", "Al", "N", "N", "N", "N", "N", "N", "N", "Al", "Ga", "Ga", "Ga", "Ga", "Ga", "Ga", "N", "N", "N", "N", "N", "N", "N", "Ga", "Al", "Al", "Al", "Al", "Al", "Al", "Al", "N", "N", "N", "N", "N", "N", "N", "Ga", "Ga", "Ga", "Ga", "Ga", "Ga", "Ga", "N", "N", "N", "N", "N", "N", "N", "Al", "Al", "Al", "Al", "Al", "Al", "Al", "N", "N", "N", "N", "N", "N", "N", "Ga", "Ga", "Ga", "Ga", "Ga", "Ga", "Ga", "N", "N", "N", "N", "N", "N", "N", "Al", "Al", "Al", "Al", "Al", "Al", "Al", "N", "N", "N", "N", "N", "N", "N", "Ga", "Ga", "Ga", "Ga", "Ga", "Ga", "Ga", "N", "N", "N", "N", "N", "N", "N", "Al", "Al", "Al", "Al", "Al", "Al", "N", "N", "N", "N", "N", "N", "N", "Zr", "Zr", "Ga", "Ga", "Zr", "Zr", "Ga", "Ga", "Ga", "Ga", "Ga", "Ga", "Zr", "Zr", "Ga", "Ga", "Zr", "Zr", "Ga", "Ga", "Ga", "Ga", "Ga", "Ga", "Zr", "Zr", "Ga", "Ga", "Zr", "Zr"], "cartesian_positions_angstrom": [[-4.472, 2.106, -16.406], [-1.496, 5.062, -16.175], [-1.62, 1.825, -15.788], [1.552, 4.735, -15.548], [4.54, 4.545, -15.456], [-5.875, 3.833, -15.056], [-3.018, 3.564, -14.066], [-1.451, 6.276, -13.497], [1.784, 6.425, -13.378], [3.028, 3.562, -13.374], [0.026, 3.711, -13.269], [-1.468, 0.903, -13.203], [-3.106, 5.356, -12.546], [-1.606, 2.831, -12.456], [0.144, 5.544, -12.383], [-5.935, 3.399, -12.407], [3.191, 5.405, -12.34], [1.465, 2.665, -12.261], [-1.495, 8.037, -12.256], [-3.138, 5.415, -10.61], [-1.59, 2.766, -10.566], [0.017, 5.469, -10.515], [3.141, 5.447, -10.484], [1.541, 2.791, -10.399], [-1.633, 8.116, -10.379], [-6.288, 3.617, -9.939], [-1.587, 0.941, -9.932], [3.172, 3.619, -9.932], [-1.59, 6.311, -9.906], [-0.034, 3.66, -9.899], [-3.131, 3.65, -9.898], [1.579, 6.314, -9.841], [-4.681, 2.694, -9.64], [3.18, 3.619, -7.955], [-1.599, 0.923, -7.947], [-1.576, 6.346, -7.942], [-0.017, 3.641, -7.938], [-3.032, 3.701, -7.878], [1.567, 6.222, -7.842], [-4.709, 2.722, -7.486], [6.259, 5.44, -7.294], [1.577, 2.762, -7.292], [3.173, 5.42, -7.263], [-1.55, 2.709, -7.257], [-0.036, 5.432, -7.246], [-3.137, 5.471, -7.248], [-6.375, 3.684, -7.84], [-4.711, 2.723, -5.415], [-3.146, 5.456, -5.352], [-1.562, 2.716, -5.355], [-0.013, 5.443, -5.349], [-0.01, -0.008, -5.37], [1.577, 2.739, -5.369], [3.16, 5.44, -5.359], [-6.281, 3.626, -4.871], [3.144, 3.631, -4.812], [-3.152, 3.624, -4.85], [-1.575, 6.358, -4.811], [-1.569, 0.905, -4.815], [0.002, 3.629, -4.812], [1.574, 6.364, -4.857], [-6.291, 3.632, -2.846], [3.145, 3.632, -2.846], [-3.145, 3.632, -2.846], [-1.573, 6.356, -2.846], [-1.573, 0.908, -2.846], [0.0, 3.632, -2.846], [1.573, 6.356, -2.846], [-4.718, 2.724, -2.178], [-3.145, 5.448, -2.178], [-1.573, 2.724, -2.178], [0.0, 5.448, -2.178], [0.0, 0.0, -2.178], [1.573, 2.724, -2.178], [3.145, 5.448, -2.178], [-4.718, 2.724, -0.286], [-3.145, 5.448, -0.286], [-1.573, 2.724, -0.286], [0.0, 5.448, -0.286], [0.0, 0.0, -0.286], [1.573, 2.724, -0.286], [3.145, 5.448, -0.286], [-6.291, 3.632, 0.286], [3.145, 3.632, 0.286], [-3.145, 3.632, 0.286], [-1.573, 6.356, 0.286], [-1.573, 0.908, 0.286], [0.0, 3.632, 0.286], [1.573, 6.356, 0.286], [-6.291, 3.632, 2.252], [3.145, 3.632, 2.252], [-3.145, 3.632, 2.252], [-1.573, 6.356, 2.252], [-1.573, 0.908, 2.252], [0.0, 3.632, 2.252], [1.573, 6.356, 2.252], [-4.718, 2.724, 2.919], [-3.145, 5.448, 2.919], [-1.573, 2.724, 2.919], [0.0, 5.448, 2.919], [0.0, 0.0, 2.919], [1.573, 2.724, 2.919], [3.145, 5.448, 2.919], [-4.718, 2.727, 4.8], [-3.147, 5.444, 4.804], [-1.567, 2.725, 4.798], [-0.0, 5.443, 4.798], [0.004, 0.005, 4.802], [1.571, 2.728, 4.806], [3.146, 5.447, 4.804], [-6.288, 3.641, 5.402], [3.141, 3.627, 5.4], [-3.138, 3.621, 5.392], [-1.57, 6.354, 5.375], [-1.572, 0.916, 5.386], [-0.002, 3.63, 5.429], [1.565, 6.356, 5.377], [1.558, 6.36, 7.311], [-1.569, 6.354, 7.307], [-3.13, 3.601, 7.334], [-1.575, 0.934, 7.326], [-6.284, 3.644, 7.349], [3.148, 3.627, 7.349], [-0.014, 3.634, 7.39], [3.136, 5.462, 7.963], [-3.128, 5.423, 7.969], [-7.873, 2.726, 7.97], [1.569, 2.733, 8.117], [-4.719, 2.719, 8.014], [-0.003, 5.464, 8.046], [-1.568, 2.719, 8.115], [3.148, 5.505, 9.811], [-3.079, 5.367, 9.817], [-0.028, 0.009, 9.815], [-4.721, 2.681, 9.887], [-0.013, 5.555, 9.913], [-1.619, 2.704, 10.044], [3.386, 3.734, 10.452], [-1.615, 6.392, 10.513], [-1.595, 0.85, 10.543], [-3.208, 3.606, 10.531], [1.62, 6.348, 10.547], [-6.318, 3.435, 10.542], [-0.186, 3.808, 10.736], [1.588, 2.762, 10.268], [4.729, 4.487, 12.034], [-6.586, 2.451, 12.382], [-3.225, 4.196, 12.546], [-3.985, 1.376, 12.727], [-0.434, 4.723, 12.742], [-0.429, 1.098, 13.676], [2.328, 4.082, 13.594], [-5.236, 3.784, 14.057], [-2.095, 6.334, 14.35], [-2.039, 2.975, 14.61], [0.882, 5.899, 14.951], [0.82, 2.783, 15.563], [3.988, 5.519, 15.54], [-4.171, 5.409, 15.927], [-7.261, 2.639, 16.178], [-4.374, 2.62, 16.565], [-1.359, 5.187, 16.662], [-1.425, 2.202, 17.235], [1.687, 5.001, 17.206], [1.813, 1.749, 17.934], [4.863, 4.428, 17.955], [0.197, 6.73, 18.64], [-2.889, 3.883, 18.642], [0.168, 3.734, 19.188], [3.146, 6.287, 19.224], [2.911, 3.566, 20.074], [-0.248, 0.843, 19.648], [-5.112, 3.426, 20.338], [-2.112, 6.073, 20.329]]}, "structure_relaxed_in_r2scan": {"lattice_angstrom": [[6.291, 5.448, 0.0], [-7.864, 2.724, 0.0], [2.763, 0.596, 37.116]], "species": ["Ga", "Ga", "Ga", "Ga", "Ga", "Ga", "Zr", "Zr", "Ga", "Zr", "Ga", "Zr", "N", "N", "N", "Zr", "N", "N", "N", "Al", "Al", "Al", "Al", "Al", "Al", "N", "N", "N", "N", "N", "N", "N", "Al", "Ga", "Ga", "Ga", "Ga", "Ga", "Ga", "N", "N", "N", "N", "N", "N", "N", "Ga", "Al", "Al", "Al", "Al", "Al", "Al", "Al", "N", "N", "N", "N", "N", "N", "N", "Ga", "Ga", "Ga", "Ga", "Ga", "Ga", "Ga", "N", "N", "N", "N", "N", "N", "N", "Al", "Al", "Al", "Al", "Al", "Al", "Al", "N", "N", "N", "N", "N", "N", "N", "Ga", "Ga", "Ga", "Ga", "Ga", "Ga", "Ga", "N", "N", "N", "N", "N", "N", "N", "Al", "Al", "Al", "Al", "Al", "Al", "Al", "N", "N", "N", "N", "N", "N", "N", "Ga", "Ga", "Ga", "Ga", "Ga", "Ga", "Ga", "N", "N", "N", "N", "N", "N", "N", "Al", "Al", "Al", "Al", "Al", "Al", "N", "N", "N", "N", "N", "N", "N", "Zr", "Zr", "Ga", "Ga", "Zr", "Zr", "Ga", "Ga", "Ga", "Ga", "Ga", "Ga", "Zr", "Zr", "Ga", "Ga", "Zr", "Zr", "Ga", "Ga", "Ga", "Ga", "Ga", "Ga", "Zr", "Zr", "Ga", "Ga", "Zr", "Zr"], "cartesian_positions_angstrom": [[-5.182, 2.377, -15.816], [-1.885, 5.083, -16.117], [-2.107, 1.832, -15.704], [1.406, 4.844, -15.433], [4.348, 4.494, -15.348], [-7.263, 4.913, -15.142], [-3.091, 3.657, -13.829], [-1.427, 6.284, -13.558], [1.628, 6.413, -13.283], [3.008, 3.703, -13.184], [-0.074, 3.623, -13.128], [-1.5, 0.964, -13.185], [-3.104, 5.457, -12.509], [-1.713, 2.847, -12.335], [0.064, 5.432, -12.37], [-6.104, 3.541, -13.055], [3.12, 5.549, -12.282], [1.455, 2.696, -12.237], [-1.51, 8.048, -12.345], [-3.127, 5.431, -10.584], [-1.596, 2.758, -10.478], [0.004, 5.45, -10.499], [3.138, 5.467, -10.426], [1.543, 2.731, -10.393], [-1.57, 8.134, -10.459], [-6.295, 3.618, -9.909], [-1.558, 0.92, -9.913], [3.162, 3.626, -9.933], [-1.582, 6.332, -9.908], [-0.024, 3.647, -9.872], [-3.171, 3.642, -9.906], [1.565, 6.364, -9.878], [-4.706, 2.704, -10.462], [3.159, 3.628, -7.951], [-1.57, 0.916, -7.939], [-1.583, 6.344, -7.949], [-0.015, 3.644, -7.923], [-3.156, 3.642, -7.942], [1.562, 6.357, -7.92], [-4.72, 2.726, -7.27], [6.286, 5.442, -7.282], [1.573, 2.726, -7.292], [3.146, 5.446, -7.286], [-1.586, 2.727, -7.275], [-0.009, 5.456, -7.263], [-3.149, 5.447, -7.269], [-6.293, 3.622, -7.926], [-4.721, 2.729, -5.376], [-3.147, 5.448, -5.376], [-1.576, 2.726, -5.379], [-0.003, 5.45, -5.374], [-0.005, -0.003, -5.381], [1.572, 2.725, -5.387], [3.145, 5.446, -5.384], [-6.297, 3.634, -4.813], [3.143, 3.632, -4.811], [-3.147, 3.632, -4.807], [-1.576, 6.356, -4.806], [-1.576, 0.909, -4.812], [-0.0, 3.632, -4.811], [1.574, 6.358, -4.812], [-6.291, 3.632, -2.846], [3.145, 3.632, -2.846], [-3.145, 3.632, -2.846], [-1.573, 6.356, -2.846], [-1.573, 0.908, -2.846], [0.0, 3.632, -2.846], [1.573, 6.356, -2.846], [-4.718, 2.724, -2.178], [-3.145, 5.448, -2.178], [-1.573, 2.724, -2.178], [0.0, 5.448, -2.178], [0.0, 0.0, -2.178], [1.573, 2.724, -2.178], [3.145, 5.448, -2.178], [-4.718, 2.724, -0.286], [-3.145, 5.448, -0.286], [-1.573, 2.724, -0.286], [0.0, 5.448, -0.286], [0.0, 0.0, -0.286], [1.573, 2.724, -0.286], [3.145, 5.448, -0.286], [-6.291, 3.632, 0.286], [3.145, 3.632, 0.286], [-3.145, 3.632, 0.286], [-1.573, 6.356, 0.286], [-1.573, 0.908, 0.286], [0.0, 3.632, 0.286], [1.573, 6.356, 0.286], [-6.291, 3.632, 2.252], [3.145, 3.632, 2.252], [-3.145, 3.632, 2.252], [-1.573, 6.356, 2.252], [-1.573, 0.908, 2.252], [0.0, 3.632, 2.252], [1.573, 6.356, 2.252], [-4.718, 2.724, 2.919], [-3.145, 5.448, 2.919], [-1.573, 2.724, 2.919], [0.0, 5.448, 2.919], [0.0, 0.0, 2.919], [1.573, 2.724, 2.919], [3.145, 5.448, 2.919], [-4.721, 2.733, 4.812], [-3.152, 5.449, 4.82], [-1.565, 2.722, 4.809], [-0.0, 5.438, 4.809], [0.005, 0.009, 4.813], [1.565, 2.731, 4.82], [3.137, 5.44, 4.819], [-6.29, 3.646, 5.4], [3.135, 3.622, 5.398], [-3.135, 3.623, 5.375], [-1.566, 6.358, 5.363], [-1.576, 0.91, 5.37], [-0.006, 3.631, 5.425], [1.56, 6.364, 5.36], [1.548, 6.363, 7.303], [-1.565, 6.359, 7.305], [-3.13, 3.6, 7.331], [-1.572, 0.93, 7.322], [-6.292, 3.686, 7.385], [3.108, 3.61, 7.387], [0.018, 3.612, 7.426], [3.131, 5.471, 7.914], [-3.126, 5.425, 7.918], [-7.874, 2.726, 7.966], [1.566, 2.73, 8.173], [-4.726, 2.72, 7.983], [-0.005, 5.461, 8.018], [-1.573, 2.716, 8.084], [3.156, 5.506, 9.767], [-3.077, 5.386, 9.769], [-0.045, 0.009, 9.826], [-4.738, 2.687, 9.859], [-0.006, 5.53, 9.894], [-1.618, 2.695, 10.019], [3.39, 3.747, 10.33], [-1.608, 6.364, 10.481], [-1.61, 0.856, 10.505], [-3.22, 3.621, 10.454], [1.623, 6.347, 10.489], [-6.327, 3.406, 10.552], [-0.194, 3.795, 10.691], [1.639, 2.767, 10.664], [4.656, 4.438, 12.072], [-6.704, 2.33, 12.332], [-3.375, 4.171, 12.43], [-4.114, 1.304, 12.639], [-0.561, 4.709, 12.696], [-0.544, 1.06, 13.593], [2.211, 3.961, 13.461], [-5.336, 3.638, 14.055], [-2.243, 6.22, 14.333], [-2.186, 2.936, 14.542], [0.882, 5.724, 14.894], [0.72, 2.702, 15.48], [3.877, 5.38, 15.448], [-4.228, 5.259, 16.017], [-7.38, 2.556, 16.078], [-4.525, 2.447, 16.53], [-1.352, 5.131, 16.608], [-1.512, 2.072, 17.124], [1.657, 4.844, 17.206], [1.655, 1.641, 17.85], [4.79, 4.341, 17.911], [0.074, 6.642, 18.619], [-3.026, 3.868, 18.524], [-0.119, 3.572, 19.136], [3.162, 6.338, 19.198], [2.729, 3.55, 19.587], [-0.294, 0.693, 19.612], [-5.152, 3.408, 20.221], [-2.267, 5.895, 20.38]]}}], "notes_on_the_results": {"notes": ["in cell 2 one or more of the contact's atoms have at least four N neighbours, as in their nitride, which the mixed layer's thickness can miss; the barrier is that of this reacted interface", "the relaxation of cell 2 stopped before it had settled, so those values aren't a fully relaxed interface's", "the search could add or remove atoms at the chemical potentials given, as if from a reservoir, and the interface energy includes what that gained; had the two crystals been their only source, with pure elements left over or the alloy's proportions shifted, the same cells would give 1.97 J/m², or less if those elements reacted in turn"]}, "run_times": ["structure search with the learned potential PET-MAD, 2 runs (160 to 174 atoms): 956 to 1,243 s each on 16 vCPUs (AMD EPYC).", "r²SCAN relaxation in our DFT code, 2 runs (160 to 174 atoms): 270 to 554 s each on 16 vCPUs (AMD EPYC).", "r²SCAN single point in our DFT code (160 atoms): 481 s on 16 vCPUs (AMD EPYC).", "r²SCAN single point in our DFT code (174 atoms): 221 s on 16 vCPUs (AMD EPYC)."]}